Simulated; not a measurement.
{"formula": "Ag2(NH3)4SO4", "space_group": "P-42_1c", "property": "large polarons", "method": {"name": "r²SCAN+rVV10, by Fröhlich's model and Feynman's solution of it, from the band masses, the Born charges and the vibrations at Γ, with the response to a field in r²SCAN", "program": "dft", "known_error": "In our tests on six simple semiconductors and halides, the electrons' coupling lay within 20% of the value that follows from measurements in five (listed by Devreese, arXiv:cond-mat/0004497) and was half of it in CuCl (whose measured phonon we took from memory), and holes, edges of d or f bands and compounds of Pb, Bi or Po weren't tested."}, "notes": ["Masses are in electron masses, at the polar phonons' energy from each band edge, and α is the Fröhlich coupling. The model leaves out short-range forces, which can trap a carrier whatever its α.", "The remaining notes are on the crystal's structure and ground state.", "r²SCAN+rVV10 puts Cu's and Ag's filled d levels too high, so such a compound's gap is typically 0.6 to 1.1 eV too narrow, and can close."], "caution": "Some of these results are doubtful; see the notes after them.", "values": {"electron_frohlich_coupling": 3.73, "electron_polaron_binding_meV": 127, "electron_polaron_mass_m_e": 2.0, "hole_frohlich_coupling": 6.32, "hole_polaron_binding_meV": null, "hole_polaron_mass_m_e": null, "mean_longitudinal_polar_phonon_meV": 32}, "structure": {"cell": {"a": 8.359, "c": 6.253}, "sites": [["Ag", "4d", 0, 0.5, 0.0097], ["O", "8e", 0.0595, 0.1327, 0.1361], ["N", "8e", 0.1129, 0.7256, 0.4924], ["H", "8e", 0.0659, 0.7869, 0.3653], ["H", "8e", 0.1021, 0.7952, 0.626], ["H", "8e", 0.2322, 0.7072, 0.4645], ["S", "2a", 0, 0, 0]], "relaxed_in": "r²SCAN+rVV10", "starting_structure": "a measured one from the Crystallography Open Database"}, "ground_state": {"method": "r²SCAN+rVV10", "program": "dft", "energy_above_hull_meV_per_atom": 43, "magnetic_order": "none"}, "notes_on_the_results": {"notes": ["ε∞ is 2.83 and ε₀ is 5.39, and 1/ε∞ − 1/ε₀, as a mean over directions, is 0.168. The longitudinal polar modes that screen most lie between 9 and 139 meV. One mean stands for them only roughly.", "Electrons, at Γ: the conductivity mass is 0.85, and α uses ⟨√m⟩² = 0.85. Summed over the polar modes, α is 3.73, and with a mean phonon of 32 meV the length √(ħ/2mω) is 11.8 Å. The polaron is bound by 127 meV, and its mass is 2.0.", "Holes, at Γ: the conductivity mass is 1.2, and α uses ⟨√m⟩² = 2.1. Summed over the polar modes, α is 6.32, and with a mean phonon of 31 meV the length √(ħ/2mω) is 7.6 Å. The polaron is bound by 222 meV, and its mass is 86. With the band's anisotropy, the coupling is taken to add to the polaron's mass as α = 9.15 would in a round band. By direction and band, the masses run from about 0.48 to 9.7 or more, so one mass stands for them only roughly. The polaron's binding and mass count as no value, since so strongly coupled a carrier may well trap itself and hop, which a large polaron's model doesn't describe."]}, "run_times": {"this_property": ["r²SCAN+rVV10 finite-difference Γ-point phonons with their ground state (46 atoms, 24 k-points): 4.3 min on 16 vCPUs (Intel Xeon).", "r²SCAN DFPT permittivity and Born charges with their ground state (46 atoms, 24 k-points, further k-points of its own for the field's response): 26 s on 16 vCPUs (AMD EPYC).", "r²SCAN+rVV10 single point with band energies (46 atoms, 24 k-points, bands at 49 k-points): 24 s on 16 vCPUs (Intel Xeon).", "Together these used 82 vCPU-minutes."]}}